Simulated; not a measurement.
{"formula": "Ce2O3", "space_group": "P-3m1", "property": "electric field gradients and quadrupole couplings", "method": {"name": "r²SCAN+U (U = 1 eV on Ce)", "program": "dft", "known_error": "In our tests on 74 crystals, none a known magnet or with a U, 83 quadrupole couplings lay typically 10% from the measured ones, but small ones can be far off, and in four salts with nearly degenerate d orbitals Fe's Mössbauer splittings were mostly 1.6 to 3 times too large."}, "notes": ["The gradients are for atoms at rest. Vzz is the tensor's principal value of largest size. A coupling is the size of eQVzz/h, for the isotope's tabulated quadrupole moment Q (Stone, IAEA, INDC(NDS)-0833, 2021). A site's number counts its element's sites in the structure's order.", "Spin–orbit coupling is left out, which can move the gradients at and beside Ce. In our tests it moved some heavy elements' by next to nothing, and Bi's in Bi₂Se₃ by over half.", "The gradients are those of the magnetic state, whose order, uneven filling of the orbitals or slight distortion can give a site a gradient or an asymmetry that the structure's symmetry forbids. Where it makes a site's atoms differ, the largest is given. An NQR line leaves out the hyperfine field of that order, which would split it.", "The remaining notes are on the crystal's structure and ground state.", "A real form can lie above another if it is made at high pressure or temperature. DFT can also misrank two forms, as r²SCAN puts rutile above anatase, and hcp Co above bcc.", "In our tests on UO₂, CeO₂ and CeF₃, the gap in r²SCAN+U was about 1 to 3 eV too narrow (against the measured gaps in Chen and Kaltsoyannis, J. Phys. Chem. C 126, 11426, 2022; Lukens et al., Chemical Science, 2023; and Itoh et al., Journal of Luminescence, 2009).", "r²SCAN+U can choose the wrong magnetic order, or give one to a crystal that really has none."], "caution": "The crystal's structure or ground state is in some doubt; see the notes after the results.", "structure": {"cell": {"a": 3.877, "c": 6.091}, "sites": [["Ce", "2d", "1/3", "2/3", 0.2458], ["O", "1a", 0, 0, 0], ["O", "2d", "1/3", "2/3", 0.6457]], "relaxed_in": "r²SCAN+U (U = 1 eV on Ce)", "starting_structure": "a calculated one from the Materials Project"}, "values": {"sites": {"Ce": {"Vzz_1e21_V_per_m2": null}, "O1": {"Vzz_1e21_V_per_m2": -0.89, "asymmetry": 0.0, "Vzz_axis": "along c", "isotope": "17O", "quadrupole_coupling_size_MHz": 0.55, "highest_NQR_line_MHz": 0.165}, "O2": {"Vzz_1e21_V_per_m2": 0.41, "asymmetry": 0.0, "Vzz_axis": "along c (towards a neighbouring Ce)", "isotope": "17O", "quadrupole_coupling_size_MHz": 0.254, "highest_NQR_line_MHz": 0.076}}}, "ground_state": {"method": "r²SCAN+U", "program": "dft", "energy_above_hull_meV_per_atom": 24, "magnetic_order": "antiferromagnetic"}, "notes_on_the_results": {"notes": ["In 10²¹ V/m², Vzz comes out as +11.5 (asymmetry 0.00) at Ce. That isn't given as a value, since the f shell may be partly filled, and this calculation can't be relied on for which of its orbitals are filled.", "By Löwdin's projections, O1's p orbital along the axis of Vzz holds 1.68 electrons, and the two across it 1.66 each on average; O2's p orbital along the axis of Vzz holds 1.63 electrons, and the two across it 1.63 each on average. These counts move charge from anions to cations, so they compare only between sites with like neighbours, and to about 0.03 electron. In our tests an imbalance of under 0.2 electron followed the gradient poorly.", "The remaining notes are on the crystal's structure and ground state.", "The crystal lies 24 meV per atom above another structure of this formula, one from the Materials Project in space group Ia-3.", "The electrons with a U may settle in several states, and this is the lowest that a search found in this cell."]}, "run_times": {"this_property": ["r²SCAN+U single point with electric field gradients (5 atoms, 576 k-points, spin-polarised): 45 s on 4 vCPUs (AMD EPYC).", "r²SCAN+U single point (5 atoms, 576 k-points, spin-polarised): 38 s on 4 vCPUs (AMD EPYC).", "Together these used 5.5 vCPU-minutes."]}}